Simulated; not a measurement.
{"formula": "K2Zn(SeO4)2·6H2O", "space_group": "P2_1/c", "property": "effective masses", "method": {"name": "r²SCAN without spin–orbit coupling or phonons, as the bare bands' conductivity masses, averaged over each edge's carriers at 300 K", "program": "The DFT code and BoltzTraP2 26.3.1", "known_error": "We have no test on bands as narrow as its holes', whose masses depend strongly on the functional, and whose real carriers often hop as small polarons, while in our tests the electrons' masses of 12 semiconductors were 8% off HSE06's."}, "notes": ["A carrier's mass is the harmonic mean over directions.", "The distance to the next band is the least at one k-point, among the states within 0.1 eV of the edge.", "A density-of-states mass gives the effective density of states at 300 K, and can lie under the conductivity mass where a band isn't parabolic.", "Coordinates of k are in the reciprocal axes of the conventional cell.", "The remaining notes are on the crystal's structure and ground state.", "The gap in r²SCAN is typically 20 to 30% too narrow, by our tests."], "values": {"electron_mass_mₑ": 0.61, "electron_masses_by_direction_mₑ": {"at 7° from a": 0.59, "at 7° from the normal to the ab plane": 0.61, "along b": 0.62}, "electron_density_of_states_mass_mₑ": 0.6, "effective_density_of_conduction_states_at_300_K_per_cm3": 1.2e+19, "conduction_bottom_at": "Γ", "distance_to_the_next_conduction_band_eV": 0.62, "hole_mass_mₑ": 9.0, "hole_masses_by_direction_mₑ": {"at 9° from a": 4.8, "at 9° from the normal to the ab plane": 11, "along b": 27}, "hole_density_of_states_mass_mₑ": 6.9, "effective_density_of_valence_states_at_300_K_per_cm3": 4.6e+20, "valence_top_at": "zone-boundary point k = (0.5, 0, 0)", "distance_to_the_next_valence_band_eV": 0.0}, "structure": {"cell": {"a": 6.278, "b": 12.307, "c": 9.134, "beta": 103.84}, "sites": [["K", "4e", 0.3407, 0.162, 0.6388], ["Zn", "2a", 0, 0, 0], ["H", "4e", 0.0049, 0.1884, 0.8592], ["H", "4e", 0.073, 0.5991, 0.7648], ["H", "4e", 0.0987, 0.123, 0.2517], ["H", "4e", 0.3175, 0.0833, 0.2132], ["H", "4e", 0.3342, 0.5558, 0.398], ["H", "4e", 0.3327, 0.6398, 0.5277], ["Se", "4e", 0.2761, 0.6333, 0.0856], ["O", "4e", 0.0325, 0.6741, 0.1038], ["O", "4e", 0.036, 0.1141, 0.8308], ["O", "4e", 0.1697, 0.1112, 0.1685], ["O", "4e", 0.254, 0.5679, 0.9261], ["O", "4e", 0.2936, 0.5647, 0.4948], ["O", "4e", 0.3908, 0.5517, 0.2256], ["O", "4e", 0.4392, 0.7391, 0.0904]], "relaxed_in": "r²SCAN", "starting_structure": "a measured one from the Crystallography Open Database"}, "ground_state": {"method": "r²SCAN", "program": "dft", "energy_above_hull_meV_per_atom": 0, "magnetic_order": "none"}, "run_times": {"this_property": ["r²SCAN single point with band energies, 6 runs (62 atoms, 12 k-points): from 20 s (bands at 32 k-points) to 75 s (bands at 320 k-points) on 16 vCPUs (AMD EPYC), summing to 5.1 min.", "BoltzTraP2, band interpolation and Boltzmann transport (62 atoms, 14 bands, 435 irreducible k-points): 10 s on 4 vCPUs (AMD EPYC).", "Together these used 82 vCPU-minutes."]}}